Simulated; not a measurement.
{"formula": "PuRu2Si2", "space_group": "I4/mmm", "property": "magnetic ground state among collinear orders", "method": {"name": "r²SCAN", "program": "dft", "known_error": "On compounds of Ce, Yb and the actinides in our tests, it told rightly whether a magnet has a net moment or is an antiferromagnet in 29 of 41, and gave moments to 30 of 43 that have no magnetic order."}, "notes": ["The moments are spins alone, and a site's is that within a sphere whose radius is about 0.4 of its atom's shortest bond.", "The values with spin–orbit coupling rest on a further run, with no atom moved and the spins started along c. All the others leave it out.", "A partly filled 5f shell has several states in r²SCAN, and a calculation can end in one that is up to 0.1 eV per atom above the lowest, with another gap and another ranking of the magnetic orders. In our tests, r²SCAN's volumes for metals with moments on plutonium ran from 6% too small to 10% too large.", "The moments on plutonium are the spins alone, without the orbital moment, which opposes the spin and is usually as large or larger. The real moments on plutonium, and their order, may be quite different, and in many such metals they vanish. With five 5f electrons plutonium's real moment is about 1 μB at most, and with six it is zero, so a larger spin here doesn't mean a larger real moment.", "DFT can miss strong correlation in the 5f bands of plutonium, so the real states at the Fermi level may be quite different.", "r²SCAN can give a metal moments that are too large, or that the real one lacks, and can choose the wrong order."], "caution": "Some of these results are doubtful; see the notes after them.", "values": {"magnetic_order": "antiferromagnetic", "kind_of_order_is_decided_in_this_method": true, "net_moment_μB_per_formula_unit": 0.0, "site_moments_μB": {"Pu": [4.84, -4.84], "Ru": [0.05, -0.05]}, "with_spin_orbit": {"sizes_of_spin_moments_μB": {"Pu": 4.59}}, "without_it_on_the_same_k_points": {"sizes_of_spin_moments_μB": {"Pu": 4.84}}, "list_of_orders": [{"order": "parallel spins", "energy_meV_per_magnetic_atom": 0}, {"order": "spins opposed in all of the Pu–Pu pairs at 4.16 Å, half at 5.70 Å and none at 5.88 Å", "energy_meV_per_magnetic_atom": 5.2}, {"order": "the ground state's order (spins opposed in half of the Pu–Pu pairs at 4.16 Å, half at 5.70 Å and all at 5.88 Å)", "energy_meV_per_magnetic_atom": 7.6}, {"order": "spins opposed in half of the Pu–Pu pairs at 4.16 Å, half at 5.70 Å and half at 5.88 Å", "energy_meV_per_magnetic_atom": 57}]}, "structure": {"cell": {"a": 4.176, "c": 9.67}, "sites": [["Pu", "2a", 0, 0, 0], ["Ru", "4d", 0, 0.5, 0.25], ["Si", "4e", 0, 0, 0.3666]], "relaxed_in": "r²SCAN", "starting_structure": "a calculated one from the Materials Project"}, "ground_state": {"method": "r²SCAN", "program": "dft", "energy_above_hull_meV_per_atom": 0}, "notes_on_the_results": {"notes": ["By their coarse meshes of k-points, the list's energies can be several meV off.", "Spins are opposed in half of the Pu–Pu pairs at 4.18 Å and in half at 5.67 Å. The spins form alternating (101) layers, 3.8 Å apart.", "This is the lowest state found from six collinear starts. The list's distances and energies, per Pu, are from rougher runs with fewer k-points, on the structure relaxed from parallel spins. With the two compared states relaxed and with the full k-points, this state lies 5.0 meV per Pu below parallel spins. The list leaves out further states, from +59 up.", "In its magnetic order, a distortion strains the crystal by up to 0.3%, which is averaged out in the structure that is given.", "Spin–orbit coupling takes the ground state's density of states at the Fermi level from 0.45 to 0.66 per eV per atom. So large a change may come from a sharp peak, and is then unreliable."]}}